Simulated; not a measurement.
{"formula": "Y2MgRh4P3", "space_group": "P-4m2", "property": "electric field gradients and quadrupole couplings", "method": {"name": "r²SCAN", "program": "dft", "known_error": "In our tests on 74 crystals, 83 quadrupole couplings of various elements lay typically 10% from the measured ones, and within 25% four times in five, though small ones can be far off."}, "notes": ["The gradients are for atoms at rest. Vzz is the tensor's principal value of largest size. A coupling is the size of eQVzz/h, for the isotope's tabulated quadrupole moment Q (Stone, IAEA, INDC(NDS)-0833, 2021). A site's number counts its element's sites in the structure's order."], "values": {"sites": {"Y": {"Vzz_1e21_V_per_m2": 4.46, "asymmetry": 0.56}, "Mg": {"Vzz_1e21_V_per_m2": -1.07, "asymmetry": 0.0, "Vzz_axis": "along c", "isotope": "25Mg", "quadrupole_coupling_size_MHz": 5.13, "highest_NQR_line_MHz": 1.54}, "Rh1": {"Vzz_1e21_V_per_m2": -3.26, "asymmetry": 0.0}, "Rh2": {"Vzz_1e21_V_per_m2": -0.45, "asymmetry": 0.0}, "Rh3": {"Vzz_1e21_V_per_m2": 11.7, "asymmetry": 0.15}, "P1": {"Vzz_1e21_V_per_m2": 2.6, "asymmetry": 0.0}, "P2": {"Vzz_1e21_V_per_m2": -3.36, "asymmetry": 0.33}}}, "structure": {"cell": {"a": 3.922, "c": 10.641}, "sites": [["Y", "2g", 0, 0.5, 0.2612], ["Mg", "1a", 0, 0, 0], ["Rh", "1c", 0.5, 0.5, 0.5], ["Rh", "1d", 0, 0, 0.5], ["Rh", "2g", 0, 0.5, 0.8429], ["P", "1b", 0.5, 0.5, 0], ["P", "2g", 0, 0.5, 0.6305]], "relaxed_in": "r²SCAN", "starting_structure": "a calculated one from the Alexandria database"}, "ground_state": {"method": "r²SCAN", "program": "dft", "energy_above_hull_meV_per_atom": 56, "magnetic_order": "none"}, "notes_on_the_results": {"notes": ["At Y, Rh1, Rh2, Rh3, P1 and P2, a coarser mesh of k-points may change the gradient by up to a quarter, or by 0.04 × 10²¹ V/m² where it is small."]}, "run_times": {"this_property": ["r²SCAN single point with electric field gradients (10 atoms, 2,420 k-points): 24 s on 16 vCPUs (AMD EPYC).", "r²SCAN single point with electric field gradients (10 atoms, 1,152 k-points): 46 s on 4 vCPUs (AMD EPYC).", "Together these used 9.5 vCPU-minutes."]}}